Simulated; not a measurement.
{"formula": "BaCu2(PO4)2", "space_group": "P-1", "property": "magnetic ground state among collinear orders", "method": {"name": "r²SCAN+U (U = 3 eV on Cu)", "program": "dft", "known_error": "It can choose the wrong order, or give one to a crystal that really has none, and on three antiferromagnets of divalent Cu in our tests, r²SCAN with a U made the strongest coupling 1.3 to 1.9 times the measured one. Its competing phases and elements may have used any of our builds. Put on one zero, their energies agreed within 0.13 meV per atom in nine of ten, but about one magnetic run in fifty ended in another state."}, "notes": ["The moments are spins alone, and a site's is that within a sphere whose radius is about 0.4 of its atom's shortest bond.", "A label such as O1 counts that element's sites, in the structure's order.", "In our tests on ten oxides and oxychlorides of divalent Cu, the gap in r²SCAN with a U missed measured ones by 0.4 eV on average, and was from 1.0 too narrow to 0.4 too wide.", "With a U, an order of the d orbitals can distort a crystal far more than it really does."], "caution": "Some of these results are doubtful; see the notes after them.", "values": {"magnetic_order": "antiferromagnetic", "kind_of_order_is_decided_in_this_method": true, "net_moment_μB_per_formula_unit": 0.0, "site_moments_μB": {"Cu": [0.74, -0.74], "O1": [0.05, -0.05], "O2": [0.05, -0.05]}, "list_of_orders": [{"order": "spins opposed in all of the Cu–Cu pairs at 2.75 Å, none at 2.79 Å and all at 8.00 Å", "energy_meV_per_magnetic_atom": -4.7}, {"order": "spins opposed in all of the Cu–Cu pairs at 2.75 Å, none at 2.79 Å and none at 8.00 Å", "energy_meV_per_magnetic_atom": -4.7}, {"order": "the ground state's order (spins opposed in all of the Cu–Cu pairs at 2.75 Å, all at 2.79 Å and all at 8.00 Å)", "energy_meV_per_magnetic_atom": -4.4}, {"order": "spins opposed in all of the Cu–Cu pairs at 2.75 Å, all at 2.79 Å and none at 8.00 Å", "energy_meV_per_magnetic_atom": -4.4}, {"order": "parallel spins", "energy_meV_per_magnetic_atom": 0}]}, "structure": {"cell": {"a": 4.758, "b": 4.821, "c": 8.106, "alpha": 87.58, "beta": 75.4, "gamma": 63.53}, "sites": [["Ba", "1a", 0, 0, 0], ["Cu", "2i", 0.3281, 0.8142, 0.4903], ["P", "2i", 0.1768, 0.3987, 0.2751], ["O", "2i", 0.1442, 0.7193, 0.326], ["O", "2i", 0.1581, 0.6036, 0.668], ["O", "2i", 0.3, 0.3355, 0.0826], ["O", "2i", 0.4228, 0.135, 0.3609]], "relaxed_in": "r²SCAN+U (U = 3 eV on Cu)", "starting_structure": "a calculated one from the Open Quantum Materials Database"}, "ground_state": {"method": "r²SCAN+U", "program": "dft", "energy_above_hull_meV_per_atom": 1}, "notes_on_the_results": {"notes": ["By their coarse meshes of k-points, the list's energies can be several meV off.", "The crystal's relaxation began in space group R-3 with 13 atoms in the primitive cell, and didn't keep that symmetry.", "Spins are opposed in all of the Cu–Cu pairs at 2.75 Å and in all at 2.79 Å. The spins form alternating (010) layers, 1.6 to 2.7 Å apart.", "This is the lowest state found from 22 collinear starts. The list's distances and energies, per Cu, are from rougher runs with fewer k-points, on the structure relaxed from parallel spins. With the full k-points, and relaxed only where that promised a gain, this state lies 4.4 meV per Cu below parallel spins. Relaxing this order promised next to no gain, so its structure is the one to which the parallel start relaxed. The order that is lowest in the list has no final run to set against this one, so the pattern of the opposed spins is in doubt. The list leaves out further states, from −4.2 up.", "The electrons with a U may settle in several states, and this is the lowest that a search found in this cell. The orbitals with a U have less symmetry than the starting structure, and the atoms were free to follow. A run that starts from free atoms' orbitals, with high parallel spins, ends instead in a metal. That lies 47 meV per atom above the lowest state that a search of the orbitals finds, with both on a starting guess that a learned potential had relaxed and DFT hadn't."]}}